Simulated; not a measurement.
{"formula": "Ge5Se4S", "space_group": "C2/m", "property": "Seebeck coefficient against doping and temperature", "of": {"carriers": "electrons"}, "method": {"name": "Boltzmann equation at a constant relaxation time, on r²SCAN's bands with spin–orbit coupling", "program": "The DFT code and BoltzTraP2 26.3.1", "known_error": "In our tests on six undoped semimetals at 300 K, it had the wrong sign in four, and missed the measured coefficients by 9 to 177 μV/K. In later tests with the DFT code on ScAs and WSi₂, whose bands overlap by over 1 eV, it had the right signs, and missed their small coefficients by up to 7 μV/K. In our tests on 18 doped crystals with gaps under 1 eV in r²SCAN, it missed 76 measured coefficients by 24 μV/K in the median, and nine in ten by under 100."}, "notes": ["BoltzTraP2 interpolated the bands from 617 k-points that symmetry leaves distinct, and misses further points near the edges by about 16 meV.", "The undoped values hang on the gap, and the coefficient above all on the assumption that electrons and holes have the same relaxation time.", "Each mass is that of one parabolic band with as many electrons and the same conductivity or Seebeck coefficient. Those are of the electrons alone, and count the undoped crystal's own among them.", "The values without an axis are for grains of all orientations side by side. In so low a symmetry the axes are the conductivity's principal ones, which are found anew at each doping and temperature.", "While one sign of carrier conducts, the coefficient depends on how the relaxation time changes with energy, and not on its length. The second set of values has scattering in proportion to the density of states, which in doped crystals missed measurements by more, nearly always falling short, and sometimes had the wrong sign.", "Doping only moves the Fermi level in the static crystal's bands, which is crude at 10²¹ per cm³. Phonon drag and polarons are left out, and whether the crystal can be so doped or so heated isn't calculated."], "caution": "Some of these results are doubtful; see the notes after them.", "structure": {"cell": {"a": 13.07, "b": 3.947, "c": 9.663, "beta": 119.5}, "sites": [["Ge", "2a", 0, 0, 0], ["Ge", "4i", 0.1965, 0, 0.7944], ["Ge", "4i", 0.4025, 0, 0.5953], ["Se", "4i", 0.1983, 0, 0.3027], ["Se", "4i", 0.3979, 0, 0.0983], ["S", "2c", 0, 0, 0.5]], "relaxed_in": "r²SCAN", "starting_structure": "a calculated one from the Alexandria database"}, "values": {"seebeck_coefficient_microvolt_per_K": null}, "ground_state": {"method": "r²SCAN", "program": "dft", "energy_above_hull_meV_per_atom": 120, "magnetic_order": "none"}, "notes_on_the_results": {"notes": ["The interpolation misses further points near the edges by about 16 meV, which is more than our check allows. So the figures are only a guide, and aren't counted as this crystal's values.", "The undoped crystal's own electrons and holes change the coefficient by 10 μV/K or more up to 10¹⁹ per cm³ at 300 K, up to 10¹⁹ at 600 K and up to 10²⁰ at 900 K, and the second set's often at heavier doping and lower temperature too. Those values, of which some even have their sign reversed, hang on the gap, and on giving electrons and holes the same relaxation time. r²SCAN usually makes a gap too narrow. HSE06 gives these bands a gap of 0.14 eV.", "The bands have a gap of 0.03 eV, against a gap or overlap of under 0.05 eV without spin–orbit coupling. A narrow gap or an overlap can change much with the method, and these results with it.", "Within 0.3 eV of their bottom, the conduction bands have minima at the zone-boundary point k = (0, 0, 0.5) (one valley), at the zone-boundary point k = (0.5, 0.5, −0.5) (2 valleys, 0.01 eV higher) and at the zone-boundary point k = (1, 0, −0.5) (one valley, 0.01 eV higher). Here k is in the reciprocal axes of the conventional cell. Valleys with a barrier of under 15 meV between them count as one.", "If the real crystal has a gap, even HSE06 may leave it too narrow or closed, since the structure was relaxed without one, which can move the bonds that set it.", "The highest power factor is sought among the dopings of 10¹⁷ to 10²¹ per cm³ that give the coefficient the carriers' own sign, and leave the Fermi level within 0.5 eV of the gap. At 300, 600 and 900 K it is still rising at one of those limits. At 300 and 600 K its coefficient is under 100 μV/K in size, so the carriers' own conduction of heat would leave a poor thermoelectric.", "The remaining notes are on the crystal's structure and ground state.", "The ground state's bands, in r²SCAN, touch or overlap only slightly, and that functional can close a real gap."]}, "run_times": {"this_property": ["r²SCAN+SOC single point with band energies, 6 runs (10 atoms, 108 k-points): from 18 s (bands at 26 k-points) to 43 s (bands at 145 k-points) on 16 vCPUs, summing to 3.3 min.", "BoltzTraP2, band interpolation and Boltzmann transport (10 atoms, 9 bands, 617 irreducible k-points): 26 s on 4 vCPUs (Intel Xeon).", "BoltzTraP2, band interpolation and search for valleys (10 atoms, 9 bands, 617 irreducible k-points): 22 s on 4 vCPUs (Intel Xeon).", "Together these used 57 vCPU-minutes."]}}